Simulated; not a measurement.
{"formula": "LaNiIr2", "space_group": "R-3m", "property": "optical response and colour of a metal", "method": {"name": "r²SCAN", "program": "dft", "known_error": "In our tests on 21 metals, its reflectance near 633 nm missed the measured one by 4 percentage points in the median, but by 19 to 28 in copper, TiN and AuAl₂, and in an earlier test by 38 in VN."}, "notes": ["The spectrum is that of independent particles, without local fields or spin–orbit coupling. The free electrons' damping isn't calculated, but taken as 0.1 eV. The transitions between bands are smeared by 0.1 eV, and their lifetimes, which would smooth peaks and dips, are left out.", "A reflectance is a flat surface's at normal incidence, and the colour is that of its mirror reflection in daylight. They and ε are means over polarisations. The film is free-standing and has that mean ε, and the sunlight is AM1.5G. The sphere is far smaller than the wavelength, and a value for a range is a mean over photon energy.", "r²SCAN misplaces the f levels of La, so the transitions from or to them are unreliable.", "The lowest plasmon is taken as the first energy at which ε₁ rises through zero with an ε₂ under 2, or under 5 if that zero is sharp. The strongest peak of energy loss can lie far higher. Over 8 eV ε₁ often grazes zero, so the plasmon can be many eV wide, and another zero could have counted. Its energy hasn't been tested against measurement."], "values": {"unscreened_plasma_energy_of_free_electrons_eV": 2.88, "least_unscreened_plasma_energy_over_polarisations_eV": 2.55, "polarisation_of_plasmon_and_onset": "across c", "lowest_plasmon_eV": 13.15, "interband_onset_eV": null, "reflectance_percent": {"450 nm": 58, "550 nm": 64, "633 nm": 66, "650 nm": 67}, "permittivity_at_633_nm": {"ε1": -9.1, "ε2": 32}, "interband_ε2": {"0.5 eV": 77, "0.75 eV": 61, "1 eV": 58, "1.25 eV": 54, "1.5 eV": 46, "2 eV": 31, "3 eV": 15, "5 eV": 8.5}, "plasmonic_quality_−ε1/ε2_at_633_nm": 0.29, "colour_CIELAB": {"L*": 84, "a*": 1, "b*": 5, "C*": 5}, "sunlight_absorbed_by_an_opaque_piece_percent": 35, "daylight_through_a_10_nm_film_percent": 17, "width_of_hyperbolic_range_eV": 0.0, "absorption_of_a_small_sphere_in_water_um2_per_um3": {"400 to 700 nm": 13, "700 to 1350 nm": 3.0}, "mean_interband_ε2_from_800_to_2500_nm": 58}, "structure": {"cell": {"a": 5.355, "c": 25.125}, "sites": [["La", "3a", 0, 0, 0], ["La", "6c", 0, 0, 0.1401], ["Ni", "3b", 0, 0, 0.5], ["Ni", "6c", 0, 0, 0.3326], ["Ir", "18h", 0.1663, 0.8337, 0.4128]], "relaxed_in": "r²SCAN", "starting_structure": "a calculated one from the Alexandria database"}, "ground_state": {"method": "r²SCAN", "program": "dft", "energy_above_hull_meV_per_atom": 10, "magnetic_order": "none"}, "notes_on_the_results": {"notes": ["The free electrons' plasma energy is 2.88 eV (3.0 across c and 2.5 along c). The plasmon is given for light polarised across c, where the crystal conducts best. That polarisation's ε₁ first rises through zero at 0.54 eV, but with an ε₂ of 79 that is too damped to count as a plasmon. The lowest zero that is sharp, or has little loss, is the plasmon at 13.15 eV.", "For light polarised across c, the ε₂ of the transitions between bands is already over 1 at 0.3 eV, the lowest energy that is looked at, so no onset is given. A clear window, in which it stays under 1 just above the plasmon, is looked for only where the plasmon lies under 5 eV.", "At 633 nm, depending on the polarisation, it reflects 65% across c and 69% along c, a contrast of 3 points by the unrounded values.", "The absorption of a small sphere of it in water has no strong, clear peak between 0.5 and 5 eV, but rises to 63 μm² per μm³ by 5 eV. The sphere's plasmon needs ε₁ near −3.5 and a small ε₂.", "From 3.60 eV to 3.72 eV, ε₁ is negative for one polarisation and positive for another, and that is the widest of several such stretches. But to count as hyperbolic it has to be larger in size than ε₂ in both, and no such range is 0.05 eV wide. Within that stretch it comes nearest at 3.68 eV, where ε is −3.1 + 13i across c and 0.16 + 13i along c."]}, "run_times": {"this_property": ["r²SCAN single point with independent-particle optics (12 atoms, 320 k-points, 239 bands, k·p interpolation between the k-points): 3.1 min on 4 vCPUs (AMD EPYC)."]}}